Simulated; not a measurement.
{"formula": "SnGe4Te4Se", "space_group": "R3m", "property": "surface energy and band edges", "of": {"face": "(1 0 -1 1)", "terminations": ["Ge, with Ge at 0.72 Å, Te at 1.11 Å and Ge at 1.44 Å beneath it as cut", "Te, with Se at 0.73 Å beneath it as cut"]}, "method": {"name": "r²SCAN+rVV10 on a slab", "program": "dft"}, "notes": ["The cut isn't flat, but goes round some atoms.", "The cut breaks 11.9 Ge–Te (2.82 to 3.22 Å), 2.7 Ge–Se (3.14 Å) and 1.3 Sn–Se (2.81 Å) bonds per nm², besides 1.3 Sn–Te (3.37 Å) contacts, for the two new faces together.", "The slab's two sides differ, so its energy and stress are their means, and any pair of numbers is in the order of the terminations.", "The slab is bare and stoichiometric. A learned potential (PET-OMat) chose its cut.", "The values leave out spin–orbit coupling.", "The remaining notes are on the crystal's structure and ground state.", "Without spin–orbit coupling, a narrow gap in r²SCAN+rVV10 of a compound of Sb, Te, Hg or Tl can be too wide as well as too narrow."], "caution": "Some of these results are doubtful; see the notes after them.", "values": {"mean_surface_energy_J_per_m2": null, "ionisation_energy_eV": null, "electron_affinity_eV": null}, "structure": {"cell": {"a": 4.179, "c": 54.037}, "sites": [["Sn", "3a", 0, 0, 0], ["Ge", "3a", 0, 0, 0.1965], ["Ge", "3a", 0, 0, 0.3971], ["Ge", "3a", 0, 0, 0.5959], ["Ge", "3a", 0, 0, 0.7969], ["Te", "3a", 0, 0, 0.0909], ["Te", "3a", 0, 0, 0.2897], ["Te", "3a", 0, 0, 0.4907], ["Te", "3a", 0, 0, 0.8902], ["Se", "3a", 0, 0, 0.6934]], "relaxed_in": "r²SCAN+rVV10", "starting_structure": "a calculated one from the Materials Project", "slab": {"atoms": 50, "thickness_A": 18.1, "surface_cell": {"a": 4.18, "b": 18.17, "gamma": 96.6}}}, "ground_state": {"method": "r²SCAN+rVV10", "program": "dft", "energy_above_hull_meV_per_atom": 33, "magnetic_order": "none"}, "notes_on_the_results": {"notes": ["As cut, the slab seems to have an electric field inside, from a polar cut or from charge that passes between its sides, and it wasn't relaxed. Another termination of this face needn't have one. Such a field tilts a slab's levels, and makes its energy depend on its thickness. So its figures are unreliable, and none is given as a value."], "on_the_method": {"known_error": "None applies, since it gives no value."}}, "run_times": {"this_property": ["The learned potential PET-OMat, first guess at the structure, which DFT may not use (10 atoms): 11 s on 4 vCPUs (AMD EPYC).", "The learned potential PET-OMat, screening and relaxations of candidate slabs, 6 runs (at most 128 atoms): from 24 s (1 face) to 3.1 min (14 faces) on 16 vCPUs, summing to 8.5 min.", "r²SCAN+rVV10 single point, 32 runs: from 12 s (20 atoms, 49 k-points, cell with vacuum) to 9.4 min (120 atoms, 21 k-points, cell with vacuum) on 16 vCPUs, summing to 61 min.", "r²SCAN+rVV10 single point, 6 runs: from 11 s (10 atoms, 98 k-points) to 44 s (10 atoms, 140 k-points) on 4 vCPUs (AMD EPYC), summing to 2.6 min.", "r²SCAN+rVV10 single point with band energies, 2 runs (10 atoms, bands at 1 k-point): 5 s (64 k-points) and 6 s (100 k-points) on 4 vCPUs (AMD EPYC).", "HSE06 single point with band energies (10 atoms, 64 k-points, bands at 6 k-points): 65 s on 16 vCPUs (AMD EPYC).", "Together these used 19 vCPU-hours.", "These runs were for 12 cuts of its faces together."]}}